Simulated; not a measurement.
{"step": "CH2NH* → CH2N* + H*", "face": "RuAl(110)", "about": "Part of a network of reactions for the thermal atomic layer deposition of RuAl on itself. The slab was cut from the crystal at rev-vdW-DF2's lattice (a = 2.993 Å), and is 6.3 Å thick, with its lowest 50% of atoms held and Al and Ru outermost. In rev-vdW-DF2 its surface energy is 42% above that of the lowest face that was tried, (100), at chemical potentials midway between those of the film's equilibria with its two neighbouring solids. In rev-vdW-DF2's tests of this slab with Cl, CO and an adatom, a finer k-mesh than the energies' moved an energy of adsorption by up to 0.007 eV (0.4%), a wider cell (where the site was the same) by 0.01 eV (0.6%), and more held layers by 0.05 eV (2.7%), where the percentages are of those energies' mean size. The clean slab has no moment in rev-vdW-DF2, but r²SCAN+rVV10 has a magnetic state that is 1 meV an atom lower, which isn't used.", "method": "Plane-wave PAW DFT in our DFT code. rev-vdW-DF2 made the structures and vibrations, from starts that learned potentials proposed, and r²SCAN+rVV10, optB88-vdW and RPBE are single points on those structures. optB88-vdW is close kin to rev-vdW-DF2, so their agreement shows little, and RPBE has no dispersion, so it binds large fragments too weakly. A star marks what is adsorbed. Each fragment is alone in its cell on a clean face, where a film that grows is crowded and rough. Energies are electronic, with no zero-point energy unless they say so. The slab is Al32Ru32, with its lowest 32 atoms held, in a cell of 1.01 nm² by 22.5 Å, with a dipole correction. Its k-mesh is 2×2 shifted for structures and 3×3 for energies, which are extrapolated from a Gaussian smearing of 0.2 eV. Each energy had a search for lower electronic states. rev-vdW-DF2's also tested for a magnet, and the other methods have spin only where it found one. Wavenumbers are with the slab held still, so by the reduced mass the stretch of a bond to one of its atoms is too low, by up to about half where that atom is much the lighter. Reactants and products are each at their lowest found, and apart, from runs that aren't among those timed here. Free molecules and solids were relaxed in rev-vdW-DF2 too, in cells and meshes of their own, and each method has one cutoff for them and the slab. Atoms count as bonded within 1.22 times the sum of their covalent radii plus 0.1 Å, and hollows of different stacking aren't told apart.", "search": "The learned potential PET-MAD began 18 scans and 40 guesses with the bonds half made, and refined the lowest, which it also tried at 24 other places. Another learned potential climbed from 32 copies of the lowest tops. DFT tried 1 of the lowest paths, and a lower one may exist. Moves between sites and conformers are taken to be faster than the step. One calculator jumped between all these structures, which is the likely cause of any warning on its trajectory's energy.", "known_errors": ["Against 15 barriers of small molecules on Ru, Rh, Ir and NiAl, derived from measurements (three are those of functionals that match molecular beams, one of them RPBE), the mean absolute error was 0.41 eV (46% of the mean size) in rev-vdW-DF2, 0.50 (55%) in r²SCAN+rVV10, 0.35 (39%) in optB88-vdW and 0.16 (18%) in RPBE. On average rev-vdW-DF2 put the 7 from the gas 0.56 eV (77%) too low, the 5 splittings on the surface 0.29 eV (31%) too low and the 3 recombinations 0.28 eV (22%) too high. In rev-vdW-DF2, 29 differences between them of over 0.2 eV (0.87 on average) were 58% off, and 86% had the right sign. So rev-vdW-DF2 missed our pass mark (0.2 eV and 25%, with differences under 50% off and 85% right in sign). RPBE met it. Trends between faces are barely tested. No measured case had a halogen, a precursor or a large ligand, or was on Mo or a silicide.", "A random 162 steps were searched again on PET-MAD alone, about three times as hard and from another seed. In rev-vdW-DF2 its top was over 0.1 eV lower (about 14% of a typical barrier) in 24, and that much higher in 11. Only 10 of the lower ones were converged saddles that lead to the products, and those were at most 0.5 eV lower.", "As a test of the program alone, VASP made r²SCAN+rVV10 single points on the same structures for 1099 steps of smaller fragments without spin. Its barriers differed from our DFT code's by a mean 0.004 eV (0.6% of their mean size), and by at most 0.03."], "outcome": "The top is a saddle that was converged on DFT's forces, with a negative curvature along its mode. DFT relaxations from its two sides gave the structures before and after it. Those could stop at 0.05 eV/Å, so either may be a shelf and no true minimum.", "top_above_the_reactants_eV": {"rev-vdW-DF2": 0.62, "r²SCAN+rVV10": 0.71, "optB88-vdW": 0.61, "RPBE": 0.68, "range": "0.10 eV, 15% of their mean size (0.10 eV without RPBE)"}, "top_above_the_free_molecule_eV": {"rev-vdW-DF2": -1.31, "r²SCAN+rVV10": -1.48, "optB88-vdW": -1.2, "RPBE": -0.36, "range": "1.12 eV, 103% of their mean size (0.28 eV without RPBE)", "signs": "agree"}, "reaction_energy_eV": {"rev-vdW-DF2": -0.58, "r²SCAN+rVV10": -0.63, "optB88-vdW": -0.61, "RPBE": -0.52, "range": "0.11 eV, 19% of their mean size (0.05 eV without RPBE)", "signs": "agree"}, "rates": {"about": "By transition-state theory, at kT/h over the highest in free energy of the top and the two sides, with no tunnelling, diffusion or count of equivalent paths. Where two fragments meet, a constant is per site, and is to be multiplied by both coverages. The adsorbate's atoms vibrate harmonically on a rigid slab, with imaginary modes and those under 50 cm⁻¹ raised to that, which understates the entropy of what is loosely bound.", "°C": [200, 300, 400], "forward": {"rev-vdW-DF2_zero_point_change_to_the_top_eV": -0.12, "rev-vdW-DF2_prefactor_over_the_top_at_300_°C_per_s": "1.2e+13", "log10_rate_constant_per_s": {"rev-vdW-DF2": [7.6, 8.6, 9.3], "r²SCAN+rVV10": [6.7, 7.9, 8.7], "optB88-vdW": [7.8, 8.8, 9.5], "RPBE": [7.0, 8.1, 8.9], "range": [1.1, 0.9, 0.8], "range_without_RPBE": [1.1, 0.9, 0.8]}}, "backward": {"rev-vdW-DF2_zero_point_change_to_the_top_eV": -0.03, "rev-vdW-DF2_prefactor_over_the_top_at_300_°C_per_s": "1.0e+13", "log10_rate_constant_per_s": {"rev-vdW-DF2": [0.4, 2.7, 4.2], "r²SCAN+rVV10": [-1.0, 1.5, 3.3], "optB88-vdW": [0.3, 2.5, 4.1], "RPBE": [0.4, 2.6, 4.2], "range": [1.4, 1.2, 0.9], "range_without_RPBE": [1.4, 1.2, 0.9]}}, "from_the_gas": {"about": "Of an ideal gas that is trapped at every collision, and then either leaves or takes this step, on 15 sites a nm².", "collisions_per_site_and_s_at_10_Pa": [15000.0, 14000.0, 13000.0], "log10_chance_per_collision": {"rev-vdW-DF2": [0.0, 0.0, 0.0], "r²SCAN+rVV10": [0.0, 0.0, 0.0], "optB88-vdW": [0.0, 0.0, 0.0], "RPBE": [-0.3, -0.8, -1.2], "range": [0.3, 0.8, 1.2], "range_without_RPBE": [0.0, 0.0, 0.0]}}}, "in_rev-vdW-DF2": {"apart": {"CH2NH*": "C to 2 Ru; H to 1 Ru; N to 1 Al and 1 Ru", "CH2N*": "C to 1 Ru; N to 1 Al and 2 Ru", "H*": "H to 2 Ru"}, "along_the_path": {"before": {"eV_against_the_top_on_the_structures_mesh": -0.39, "parting_N4–H5_Å": 1.03, "bonded": "C to 1 Ru; N to 1 Al and 1 Ru"}, "top": {"eV_against_the_top_on_the_structures_mesh": 0.0, "parting_N4–H5_Å": 1.36, "bonded": "C to 1 Ru; N to 1 Al and 2 Ru; H to 1 Ru"}, "after": {"eV_against_the_top_on_the_structures_mesh": -1.22, "parting_N4–H5_Å": 2.96, "bonded": "C to 1 Ru; N to 1 Al and 2 Ru; H to 2 Ru"}}, "at_the_top": {"bonds_to_the_slab_Å": {"C1–Ru(s)": [2.17], "N4–Al(s)": [1.91], "N4–Ru(s)": [2.13, 2.16], "H5–Ru(s)": [1.72]}, "own_bonds_Å": {"C1–H2": 1.09, "C1–H3": 1.09, "C1–N4": 1.39}, "bader_charge_e": -0.83, "bader_charges_e": {"C1": 0.28, "H2": 0.04, "H3": 0.04, "N4": -1.3, "H5": 0.11}, "work_function_eV": {"clean": 4.91, "with_it": 4.65}, "d_band_centre_of_the_bonded_atoms_when_clean_eV": -0.83, "largest_move_of_a_slab_atom_Å": 0.22, "wavenumbers_cm-1": "1074i 175 248 396 412 459 562 676 904 1106 1193 1435 1687 2994 3081", "structure_Å": "C1 0.00 0.00 2.12; H2 -0.94 -0.14 2.66; H3 0.90 -0.28 2.67; N4 0.07 1.12 1.30; H5 1.11 1.94 1.63; Ru(s) 0.01 -0.65 0.05; Al(s) -1.13 1.89 0.04; Ru(s) 1.69 1.69 0.03"}}, "notes": ["No barrier was sought between the gas and its adsorbed state."], "run_times": ["a search for a fragment's poses with the learned potential PET-MAD (69 atoms): 146 s on 16 vCPUs (Intel Xeon).", "a search for a step's saddles with the learned potential PET-MAD (69 atoms): 437 s on 16 vCPUs (AMD EPYC).", "rev-vdW-DF2 search for a saddle and its ends in our DFT code, with the learned potential PET-MAD choosing the steps (69 atoms): 202 s on 16 vCPUs (AMD EPYC).", "rev-vdW-DF2 relaxation of a slab in our DFT code (64 atoms): 22 s on 16 vCPUs (AMD EPYC).", "rev-vdW-DF2 single point on a slab in our DFT code, with a search for lower electronic states, 3 runs (64 to 69 atoms): 40 to 741 s each on 16 vCPUs (Intel Xeon).", "r²SCAN+rVV10 single point on a slab in our DFT code, with a search for lower electronic states, 2 runs (64 to 69 atoms): 60 to 230 s each on 16 vCPUs (AMD EPYC, Intel Xeon).", "optB88-vdW single point on a slab in our DFT code, with a search for lower electronic states, 2 runs (64 to 69 atoms): 61 to 100 s each on 16 vCPUs (Intel Xeon).", "RPBE single point on a slab in our DFT code, with a search for lower electronic states, 2 runs (64 to 69 atoms): 22 s each on 16 vCPUs (AMD EPYC, Intel Xeon).", "searches for saddles and their ends with a learned potential, and not DFT (69 atoms): 9 s on one shared H100.", "rev-vdW-DF2 force constants of an adsorbate by finite differences in our DFT code (69 atoms): 355 s on 16 vCPUs (AMD EPYC)."]}